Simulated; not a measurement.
{"formula": "C4H8Cl3MnN", "space_group": "Cmc2_1", "property": "refractive index and optical absorption", "method": {"name": "r²SCAN+rVV10 by independent particles, moved to HSE06's gap, without excitons, local fields, phonons or spin–orbit coupling", "program": "dft", "known_error": "We have no test on magnets, and in our tests on 54 other crystals with direct gaps over 1.2 eV, it missed the refractive index measured below the gap by 3% on average."}, "notes": ["In a magnet one shift for all transitions is crude, and those within an ion's own shell, which colour many such crystals, are missing. Local fields would lower the index and the absorption most for light polarised perpendicular to its chains.", "The onsets share the error of HSE06's gap. We have no test on such salts of divalent manganese, and in our tests on ten ionic halides without moments, to which it gave 4 to 6 eV, HSE06 was 1.1 to 2.6 eV narrower than the measured band gap.", "The remaining notes are on the crystal's structure and ground state.", "Without a U, the gap in r²SCAN+rVV10 of a compound with moments on an open d shell can be several times too narrow.", "r²SCAN+rVV10 can choose the wrong magnetic order, or give one to a crystal that really has none."], "values": {"refractive_index_at_long_wavelengths": 1.68, "electronic_permittivity": 2.81, "refractive_index_at_589_nm": 1.7, "refractive_index_at_589_nm_by_polarisation": {"along a": 1.64, "along b": 1.68, "along c": 1.76}, "birefringence_at_long_wavelengths": 0.11, "birefringence_at_589_nm": 0.119, "abbe_number": 49, "onset_of_direct_absorption_at_1_per_μm_eV": 5.37, "onset_above_band_gap_eV": 0.01, "onset_of_direct_absorption_at_10_per_μm_eV": 5.53, "direct_absorption_at_589_nm_per_μm": 0, "efficiency_of_an_ideal_solar_cell_0.5_μm_thick_by_direct_absorption_percent": 0.0}, "structure": {"cell": {"a": 7.175, "b": 17.257, "c": 6.404}, "sites": [["N", "4a", 0, 0.1222, -0.0084], ["H", "4a", 0, 0.2449, 0.4052], ["H", "4a", 0, 0.3175, 0.0511], ["H", "8b", 0.1232, 0.1039, 0.2892], ["H", "8b", 0.1139, 0.0912, 0.9432], ["H", "8b", 0.1237, 0.2065, 0.7907], ["Mn", "4a", 0, 0.4981, 0.8763], ["C", "4a", 0, 0.1321, 0.2258], ["C", "4a", 0, 0.2015, 0.8894], ["C", "4a", 0, 0.2178, 0.2527], ["C", "4a", 0, 0.2553, 0.0715], ["Cl", "4a", 0, 0.3841, 0.6212], ["Cl", "8b", 0.2398, 0.4479, 0.1317]], "relaxed_in": "r²SCAN+rVV10", "starting_structure": "a measured one from the Crystallography Open Database"}, "ground_state": {"method": "r²SCAN+rVV10", "program": "dft", "energy_above_hull_meV_per_atom": 133, "magnetic_order": "antiferromagnetic"}, "notes_on_the_results": {"notes": ["Every transition is moved up by 1.79 eV, which makes the least direct gap 5.36 eV, as in HSE06. That is also its band gap.", "The transition across r²SCAN+rVV10's least direct gap, at Γ, is forbidden or nearly so: its Kane energy 2|p|²/m is under 0.01 eV. The first transition at that point whose mean Kane energy is 1 eV or more lies 1.84 eV higher.", "Some polarisation reaches 1 per μm at 5.36 eV, and at 5.49 eV all of them do, a spread of 0.13 eV. By axis, it is first reached at 5.36 eV along a, 5.49 eV along b and 5.47 eV along c.", "Up to 12 eV, the mean ε₂, smoothed, has 5 peaks, of which the lowest in energy and the most prominent are 0.52 at 5.6 eV, 3.0 at 7.6 eV, 2.6 at 9.1 eV and 2.2 at 9.8 eV."]}, "run_times": {"this_property": ["HSE06 single point with band energies (34 atoms, 3×3×3 k-mesh, bands at 6 k-points, spin-polarised): 95 s on 16 vCPUs (AMD EPYC).", "r²SCAN+rVV10 single point with independent-particle optics, 2 runs (34 atoms, 120 k-points, spin-polarised): 88 s (1 k-point for the optics, 65 empty bands) and 15 min (101 empty bands) on 16 vCPUs (AMD EPYC).", "Together these used 4.8 vCPU-hours."]}}